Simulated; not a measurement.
{"formula": "Y2Sc3Ge4", "space_group": "Pnma", "property": "electric field gradients and quadrupole couplings", "method": {"name": "r²SCAN", "program": "dft", "known_error": "In our tests on 74 crystals, 83 quadrupole couplings of various elements lay typically 10% from the measured ones, and within 25% four times in five, though small ones can be far off."}, "notes": ["The gradients are for atoms at rest. Vzz is the tensor's principal value of largest size. A coupling is the size of eQVzz/h, for the isotope's tabulated quadrupole moment Q (Stone, IAEA, INDC(NDS)-0833, 2021). A site's number counts its element's sites in the structure's order."], "caution": "Some of these results are doubtful; see the notes after them.", "structure": {"cell": {"a": 7.278, "b": 14.079, "c": 7.439}, "sites": [["Y", "8d", 0.0097, 0.0968, 0.1789], ["Sc", "4c", 0.1895, 0.25, 0.5036], ["Sc", "8d", 0.1464, 0.6232, 0.3358], ["Ge", "4c", 0.0537, 0.25, 0.8732], ["Ge", "4c", 0.317, 0.25, 0.1373], ["Ge", "8d", 0.1927, 0.0427, 0.5429]], "relaxed_in": "r²SCAN", "starting_structure": "a guess, made by putting other elements into another crystal's structure, and relaxing or resizing it with learned potentials"}, "values": {"sites": {"Y": {"Vzz_1e21_V_per_m2": -1.94, "asymmetry": 0.72}, "Sc1": {"Vzz_1e21_V_per_m2": 1.18, "asymmetry": 0.9, "Vzz_axis": "along b (towards a neighbouring Ge)", "isotope": "45Sc", "quadrupole_coupling_size_MHz": 6.29, "highest_NQR_line_MHz": 1.23}, "Sc2": {"Vzz_1e21_V_per_m2": 0.97, "asymmetry": 0.25, "Vzz_axis": "at 84° to its shortest bond (to Ge)", "isotope": "45Sc", "quadrupole_coupling_size_MHz": 5.19, "highest_NQR_line_MHz": 1.1}, "Ge1": {"Vzz_1e21_V_per_m2": 8.12, "asymmetry": 0.06, "isotope": "73Ge", "quadrupole_coupling_size_MHz": 38.5, "highest_NQR_line_MHz": 6.41}, "Ge2": {"Vzz_1e21_V_per_m2": 10.2, "asymmetry": 0.1, "isotope": "73Ge", "quadrupole_coupling_size_MHz": 48.4, "highest_NQR_line_MHz": 8.06}, "Ge3": {"Vzz_1e21_V_per_m2": 6.03, "asymmetry": 0.78, "isotope": "73Ge", "quadrupole_coupling_size_MHz": 28.6, "highest_NQR_line_MHz": 4.52}}}, "ground_state": {"method": "r²SCAN", "program": "dft", "energy_above_hull_meV_per_atom": 0, "magnetic_order": "none"}, "notes_on_the_results": {"notes": ["At Y, Ge1, Ge2 and Ge3, a coarser mesh of k-points may change the gradient by up to a quarter, or by 0.04 × 10²¹ V/m² where it is small.", "Where the asymmetry is near 1, Vzz's sign and axis say little."]}, "run_times": {"this_property": ["r²SCAN single point with electric field gradients, 2 runs (36 atoms): 32 s (64 k-points) and 42 s (144 k-points) on 16 vCPUs (Intel Xeon)."]}}